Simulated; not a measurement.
{"series": "Core levels after adsorption of compounds of Hf on hydroxylated monoclinic HfO₂(-111), with 2.3 terminal OH, 2.3 bridging OH and 2.3 H₂O per nm²", "what_changes": "the ligands", "about": "These values are gathered from the members' own records, and the series may have further members that aren't given here. A pair of members is compared in the methods that have both. The methods disagree on it if two put it in opposite orders, each by more than any stated margin, and it's otherwise too close to tell if one is within that margin. Signs are counted likewise. A percentage is null where the mean size is within the margin. Agreement between methods doesn't show that they're right.", "quantities": [{"quantity": "Hf 4f7/2 binding energy from the clean face's vacuum level, in eV", "methods_and_checks": ["Plane-wave PAW DFT in VASP 6.6.1, as the difference of total energies with and without a core hole, corrected on a surface for the hole's periodic images. Each functional takes the same structure, which r²SCAN+rVV10 in our DFT code relaxed, mostly from a learned potential's proposal. Each element's binding energies are tied to one measured line, so the functionals' agreement on their size shows little, and it's their changes between members that test them. The runs have a frozen core, and on our test molecules r²SCAN's 2p shifts of Al, Si, P and S were on average 6 to 7% larger than all-electron PySCF's, by up to 0.6 eV, and some metals' were off by as large a share or more. A small shift whose initial- and final-state parts nearly cancel can be off by a larger one. A member with unlike atoms of an element gives the sort that its note names. Unless the quantity names an element, that atom can be of another element from one member to the next, as the one that binds comes first. Outside metals each face has its own zero, its vacuum level, so a change of binding energy between faces includes that of their potentials, and spectra wouldn't show it as it stands. Members can differ in their site and coverage, and their own records have the known errors."], "members": [{"member": "HfCl4", "note": "4f7/2 of Hf in HfCl4, bonded to 4 Cl, and to 2 O of the surface; its sort is unchecked against measurements", "r²SCAN": 21.96, "HSE06": 21.98, "PBEsol": 21.52}, {"member": "Hf(NMe2)4", "note": "4f7/2 of Hf in Hf(NMe2)4, bonded to 4 N, and to O of the surface; its sort is unchecked against measurements", "r²SCAN": 20.2, "HSE06": 20.22, "PBEsol": 19.88}, {"member": "Hf(NEtMe)4", "note": "4f7/2 of Hf in Hf(NEtMe)4, bonded to 4 N, and to O of the surface; its own record has a doubt; its sort is unchecked against measurements", "r²SCAN": 20.17, "HSE06": 20.2, "PBEsol": 19.84}], "agreement": {"margin": 0.1, "all methods": {"on_each_member's_sign": {"agree": 3, "disagree": 0}, "on_each_pair's_order": {"agree": 2, "disagree": 0, "too_close_to_tell": 1}}, "HSE06 against r²SCAN": {"on_each_member's_sign": {"agree": 3, "disagree": 0}, "on_each_pair's_order": {"agree": 2, "disagree": 0, "too_close_to_tell": 1}, "mean_difference": 0.0233, "mean_absolute_difference_as_percent_of_the_mean_size": 0.1, "mean_absolute_difference_in_changes_between_members_as_percent_of_their_mean_size": 0.6}, "PBEsol against r²SCAN": {"on_each_member's_sign": {"agree": 3, "disagree": 0}, "on_each_pair's_order": {"agree": 2, "disagree": 0, "too_close_to_tell": 1}, "mean_difference": -0.363, "mean_absolute_difference_as_percent_of_the_mean_size": 1.7, "mean_absolute_difference_in_changes_between_members_as_percent_of_their_mean_size": 6.7}}}, {"quantity": "shift of the named atom's line from the free molecule's, in eV", "methods_and_checks": ["Plane-wave PAW DFT in VASP 6.6.1, as the difference of total energies with and without a core hole, corrected on a surface for the hole's periodic images. Each functional takes the same structure, which r²SCAN+rVV10 in our DFT code relaxed, mostly from a learned potential's proposal. Each element's binding energies are tied to one measured line, so the functionals' agreement on their size shows little, and it's their changes between members that test them. The runs have a frozen core, and on our test molecules r²SCAN's 2p shifts of Al, Si, P and S were on average 6 to 7% larger than all-electron PySCF's, by up to 0.6 eV, and some metals' were off by as large a share or more. A small shift whose initial- and final-state parts nearly cancel can be off by a larger one. A member with unlike atoms of an element gives the sort that its note names. Unless the quantity names an element, that atom can be of another element from one member to the next, as the one that binds comes first. Outside metals each face has its own zero, its vacuum level, so a change of binding energy between faces includes that of their potentials, and spectra wouldn't show it as it stands. Members can differ in their site and coverage, and their own records have the known errors."], "members": [{"member": "HfCl4", "note": "4f7/2 of Hf in HfCl4, bonded to 4 Cl, and to 2 O of the surface; counted from free HfCl4's Hf bonded to 4 Cl; its sort is unchecked against measurements", "r²SCAN": -2.31, "HSE06": -2.29, "PBEsol": -2.36}, {"member": "Hf(NMe2)4", "note": "4f7/2 of Hf in Hf(NMe2)4, bonded to 4 N, and to O of the surface; counted from free Hf(NMe2)4's Hf bonded to 4 N; its sort is unchecked against measurements", "r²SCAN": 0.01, "HSE06": 0.04, "PBEsol": -0.04}, {"member": "Hf(NEtMe)4", "note": "4f7/2 of Hf in Hf(NEtMe)4, bonded to 4 N, and to O of the surface; counted from free Hf(NEtMe)4's Hf bonded to 4 N; its own record has a doubt; its sort is unchecked against measurements", "r²SCAN": 0.04, "HSE06": 0.07, "PBEsol": -0.02}], "agreement": {"margin": 0.1, "all methods": {"on_each_member's_sign": {"agree": 1, "disagree": 0, "too_close_to_tell": 2}, "on_each_pair's_order": {"agree": 2, "disagree": 0, "too_close_to_tell": 1}}, "HSE06 against r²SCAN": {"on_each_member's_sign": {"agree": 1, "disagree": 0, "too_close_to_tell": 2}, "on_each_pair's_order": {"agree": 2, "disagree": 0, "too_close_to_tell": 1}, "mean_difference": 0.0267, "mean_absolute_difference_as_percent_of_the_mean_size": 3.4, "mean_absolute_difference_in_changes_between_members_as_percent_of_their_mean_size": 0.4}, "PBEsol against r²SCAN": {"on_each_member's_sign": {"agree": 1, "disagree": 0, "too_close_to_tell": 2}, "on_each_pair's_order": {"agree": 2, "disagree": 0, "too_close_to_tell": 1}, "mean_difference": -0.0533, "mean_absolute_difference_as_percent_of_the_mean_size": 6.8, "mean_absolute_difference_in_changes_between_members_as_percent_of_their_mean_size": 0.4}}}, {"quantity": "shift from the substrate's own line, of a surface atom that the species has changed, in eV", "methods_and_checks": ["Plane-wave PAW DFT in VASP 6.6.1, as the difference of total energies with and without a core hole, corrected on a surface for the hole's periodic images. Each functional takes the same structure, which r²SCAN+rVV10 in our DFT code relaxed, mostly from a learned potential's proposal. Each element's binding energies are tied to one measured line, so the functionals' agreement on their size shows little, and it's their changes between members that test them. The runs have a frozen core, and on our test molecules r²SCAN's 2p shifts of Al, Si, P and S were on average 6 to 7% larger than all-electron PySCF's, by up to 0.6 eV, and some metals' were off by as large a share or more. A small shift whose initial- and final-state parts nearly cancel can be off by a larger one. A member with unlike atoms of an element gives the sort that its note names. Unless the quantity names an element, that atom can be of another element from one member to the next, as the one that binds comes first. Outside metals each face has its own zero, its vacuum level, so a change of binding energy between faces includes that of their potentials, and spectra wouldn't show it as it stands. Members can differ in their site and coverage, and their own records have the known errors."], "members": [{"member": "HfCl4", "note": "4f7/2 of surface Hf bonded to 6 O, and to Cl of the species; its sort is unchecked against measurements", "r²SCAN": 0.35, "HSE06": 0.38, "PBEsol": 0.31}, {"member": "Hf(NMe2)4", "note": "4f7/2 of surface Hf bonded to 6 O, and to N of the species; its sort is unchecked against measurements", "r²SCAN": 0.06, "HSE06": 0.11, "PBEsol": 0.04}, {"member": "Hf(NEtMe)4", "note": "4f7/2 of surface Hf bonded to 6 O, and to N of the species; its own record has a doubt; its sort is unchecked against measurements", "r²SCAN": 0.1, "HSE06": 0.15, "PBEsol": 0.08}], "agreement": {"margin": 0.1, "all methods": {"on_each_member's_sign": {"agree": 1, "disagree": 0, "too_close_to_tell": 2}, "on_each_pair's_order": {"agree": 2, "disagree": 0, "too_close_to_tell": 1}}, "HSE06 against r²SCAN": {"on_each_member's_sign": {"agree": 1, "disagree": 0, "too_close_to_tell": 2}, "on_each_pair's_order": {"agree": 2, "disagree": 0, "too_close_to_tell": 1}, "mean_difference": 0.0433, "mean_absolute_difference_as_percent_of_the_mean_size": 25.5, "mean_absolute_difference_in_changes_between_members_as_percent_of_their_mean_size": 6.9}, "PBEsol against r²SCAN": {"on_each_member's_sign": {"agree": 1, "disagree": 0, "too_close_to_tell": 2}, "on_each_pair's_order": {"agree": 2, "disagree": 0, "too_close_to_tell": 1}, "mean_difference": -0.0267, "mean_absolute_difference_as_percent_of_the_mean_size": 15.7, "mean_absolute_difference_in_changes_between_members_as_percent_of_their_mean_size": 6.9}}}, {"quantity": "N 1s binding energy from the clean face's vacuum level, in eV", "methods_and_checks": ["Plane-wave PAW DFT in VASP 6.6.1, as the difference of total energies with and without a core hole, corrected on a surface for the hole's periodic images. Each functional takes the same structure, which r²SCAN+rVV10 in our DFT code relaxed, mostly from a learned potential's proposal. Each element's binding energies are tied to one measured line, so the functionals' agreement on their size shows little, and it's their changes between members that test them. The runs have a frozen core, and on our test molecules r²SCAN's 2p shifts of Al, Si, P and S were on average 6 to 7% larger than all-electron PySCF's, by up to 0.6 eV, and some metals' were off by as large a share or more. A small shift whose initial- and final-state parts nearly cancel can be off by a larger one. A member with unlike atoms of an element gives the sort that its note names. Unless the quantity names an element, that atom can be of another element from one member to the next, as the one that binds comes first. Outside metals each face has its own zero, its vacuum level, so a change of binding energy between faces includes that of their potentials, and spectra wouldn't show it as it stands. Members can differ in their site and coverage, and their own records have the known errors."], "members": [{"member": "Hf(NMe2)4", "note": "1s of N in Hf(NMe2)4, bonded to 2 C and Hf, and to Hf of the surface; its sort is unchecked against measurements", "r²SCAN": 402.94, "HSE06": 403.04, "PBEsol": 403.07}, {"member": "Hf(NEtMe)4", "note": "1s of N in Hf(NEtMe)4, bonded to 2 C and Hf, and to Hf of the surface; its own record has a doubt; its sort is unchecked against measurements", "r²SCAN": 402.71, "HSE06": 402.82, "PBEsol": 402.85}], "agreement": {"margin": 0.1, "all methods": {"on_each_member's_sign": {"agree": 2, "disagree": 0}, "on_each_pair's_order": {"agree": 1, "disagree": 0}}, "HSE06 against r²SCAN": {"on_each_member's_sign": {"agree": 2, "disagree": 0}, "on_each_pair's_order": {"agree": 1, "disagree": 0}, "mean_difference": 0.105, "mean_absolute_difference_as_percent_of_the_mean_size": 0.0, "mean_absolute_difference_in_changes_between_members_as_percent_of_their_mean_size": 4.3}, "PBEsol against r²SCAN": {"on_each_member's_sign": {"agree": 2, "disagree": 0}, "on_each_pair's_order": {"agree": 1, "disagree": 0}, "mean_difference": 0.135, "mean_absolute_difference_as_percent_of_the_mean_size": 0.0, "mean_absolute_difference_in_changes_between_members_as_percent_of_their_mean_size": 4.3}}}, {"quantity": "C 1s binding energy from the clean face's vacuum level, in eV", "methods_and_checks": ["Plane-wave PAW DFT in VASP 6.6.1, as the difference of total energies with and without a core hole, corrected on a surface for the hole's periodic images. Each functional takes the same structure, which r²SCAN+rVV10 in our DFT code relaxed, mostly from a learned potential's proposal. Each element's binding energies are tied to one measured line, so the functionals' agreement on their size shows little, and it's their changes between members that test them. The runs have a frozen core, and on our test molecules r²SCAN's 2p shifts of Al, Si, P and S were on average 6 to 7% larger than all-electron PySCF's, by up to 0.6 eV, and some metals' were off by as large a share or more. A small shift whose initial- and final-state parts nearly cancel can be off by a larger one. A member with unlike atoms of an element gives the sort that its note names. Unless the quantity names an element, that atom can be of another element from one member to the next, as the one that binds comes first. Outside metals each face has its own zero, its vacuum level, so a change of binding energy between faces includes that of their potentials, and spectra wouldn't show it as it stands. Members can differ in their site and coverage, and their own records have the known errors."], "members": [{"member": "Hf(NMe2)4", "note": "1s of C in Hf(NMe2)4, bonded to 3 H and N; its sort is unchecked against measurements", "r²SCAN": 290.06, "HSE06": 290.09, "PBEsol": 290.0}, {"member": "Hf(NEtMe)4", "note": "1s of C in Hf(NEtMe)4, bonded to 2 H, N and C; its own record has a doubt; its sort is unchecked against measurements", "r²SCAN": 290.01, "HSE06": 290.05, "PBEsol": 289.98}], "agreement": {"margin": 0.1, "all methods": {"on_each_member's_sign": {"agree": 2, "disagree": 0}, "on_each_pair's_order": {"agree": 0, "disagree": 0, "too_close_to_tell": 1}}, "HSE06 against r²SCAN": {"on_each_member's_sign": {"agree": 2, "disagree": 0}, "on_each_pair's_order": {"agree": 0, "disagree": 0, "too_close_to_tell": 1}, "mean_difference": 0.035, "mean_absolute_difference_as_percent_of_the_mean_size": 0.0, "mean_absolute_difference_in_changes_between_members_as_percent_of_their_mean_size": null}, "PBEsol against r²SCAN": {"on_each_member's_sign": {"agree": 2, "disagree": 0}, "on_each_pair's_order": {"agree": 0, "disagree": 0, "too_close_to_tell": 1}, "mean_difference": -0.045, "mean_absolute_difference_as_percent_of_the_mean_size": 0.0, "mean_absolute_difference_in_changes_between_members_as_percent_of_their_mean_size": null}}}]}